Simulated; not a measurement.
{"formula": "Co2Ni2Ga", "space_group": "R-3m", "property": "Bader charges", "method": {"name": "r²SCAN, with Bader's analysis of the density", "program": "our DFT code", "known_error": "In our tests on over 100 crystals, our DFT code's and VASP's mean charges of an element differed by 0.01 e in the median, and by about 0.3 e at most, in perchlorates, where our DFT code's match a calculation with all the electrons."}, "notes": ["A Bader charge is not an oxidation state: in a salt it's usually smaller, and in an alloy it also counts how the atoms share the space.", "Our own script averages the atoms' charges, and gives any maximum of the density on a bond between two like atoms of a non-metal or metalloid to those atoms.", "Electrons between the atoms, as in an electride, count as an atom's unless the density has a maximum there.", "The remaining notes are on the crystal's structure and ground state.", "r²SCAN puts the magnetic metals Cr, Fe and Co too low in energy beside many of their compounds, so one that has been made can seem unstable, most of all where that element is among its competing phases.", "r²SCAN can give a metal moments that are too large, or that the real one lacks, and can choose the wrong order."], "caution": "The crystal's structure or ground state is in some doubt; see the notes after the results.", "structure": {"cell": {"a": 3.978, "c": 12.423}, "sites": [["Co", "6c", 0, 0, 0.1962], ["Ni", "6c", 0, 0, 0.3997], ["Ga", "3a", 0, 0, 0]], "relaxed_in": "r²SCAN", "starting_structure": "a calculated one from the Alexandria database"}, "values": {"mean_charges_e": {"Co": 0.12, "Ni": -0.25, "Ga": 0.27}, "mean_basin_volumes_Å3": {"Co": 11.0, "Ni": 11.6, "Ga": 11.6}}, "ground_state": {"method": "r²SCAN", "program": "our DFT code", "energy_above_hull_meV_per_atom": 94, "magnetic_order": "antiferromagnetic"}, "notes_on_the_results": {"notes": ["The remaining notes are on the crystal's structure and ground state.", "The crystal's relaxation moved far from the starting structure.", "The crystal's relaxation began in space group C2/m with 5 atoms in the primitive cell, and ended within 0.03 Å of the higher symmetry of space group R-3m."]}, "run_times": {"this_property": ["Our DFT code, r²SCAN single point with Bader charges (10 atoms, 768 k-points, spin-polarised): 51 s on 16 vCPUs (AMD EPYC)."]}}